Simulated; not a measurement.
{"property": "XPS core-level shifts at a defect", "host": "wurtzite AlN", "formula": "AlN", "space_group": "P6_3mc", "defect": "B on a site of Al next to O on a site of N", "symbol": "B_Al–O_N(+1)", "charge": 1, "series": ["Core-level shifts of B in wurtzite AlN", "Core-level shifts of O in wurtzite AlN", "Core-level shifts of the host's atoms around a guest on a site of Al next to O on a site of N in wurtzite AlN"], "method": "Every value is calculated by DFT, and not measured, in the plane-wave PAW program VASP 6.6.1. The cell has 160 sites, on a lattice from r²SCAN in our DFT code, with one mean-value k-point, a cutoff of 410 eV and the PAW files Al_GW, B_GW, N and O. The start is the lowest state of this charge in an earlier search of many sites, shapes and spins, in r²SCAN and HSE06. Its relaxation is in the meta-GGA r²SCAN, as a closed shell. That state's bonds, charges and core levels are used to choose at most three atoms, within 5.5 Å of the defect. On that structure, r²SCAN, the screened hybrid HSE06 and the GGA PBEsol give each one's binding energy as the difference of two total energies (ΔSCF), without and with a whole core hole. Its electron leaves the cell, the valence electrons relax, and the atoms and the other core electrons are held. The hole has no spin, and there is no spin–orbit coupling. Such an energy holds a constant of the PAW file, so only its shift is given, from a reference in the same supercell. Our own code aligns each cell with the perfect one by its far atoms' core levels, and takes out the potential of a charged defect's images, as Kumagai and Oba's point charges (Phys. Rev. B 89, 195205) in the crystal's calculated static permittivity. Bader charges are from critic2, with the smooth valence density summed in the whole density's basins, so they can differ from all-electron ones. The warm-ups start from neutral atoms' density, which in a charged cell draws a harmless warning from VASP's mixer (BRMIX).", "definitions": "A positive shift is to a higher binding energy. It's that between two peaks of one sample, with one Fermi level, in the limit of few defects. A defect that moves the Fermi level also moves all the peaks together, which isn't counted. A charged defect's own potential is counted, with no screening by free carriers or by a nearby defect of the other sign. The initial-state part is from the Kohn–Sham core level in the ground state, and the screening part is the rest, which is negative where the electrons screen the hole better than at the reference. The final state is the one that an SCF with a closed shell reached, and there are no satellites, widths or intensities. Few atoms lie beside a dilute defect, so a shift doesn't show that its peak could be seen. A small v is a vacancy.", "lab_check": "This method missed its lab check, whose mark was a mean miss of 25%. On 36 shifts of a host's atom with one or two known bonds changed, r²SCAN's mean miss was 0.63 eV, or 56% of the measured shifts' mean size (59% in HSE06 and 52% in PBEsol). Of the 34 that were measured at 0.3 eV or more, it gave 33 the right sign and 1 almost no shift, but it gave the smaller shift of Si–H in silicon the wrong sign. All are lines of O, C, Si, Ge or As, so no metal's line was checked, and none was measured at a lone defect in a bulk crystal. They are of the same bond at a surface, at an interface or in a film, where its strain, screening and charge differ. Our shift was too large in 13 of the 14 where our defect was charged (mostly O–H), and too small in 15 of the 22 where it was neutral. On 6 shifts between two forms of a guest, mostly in heavily doped or implanted samples, r²SCAN's mean miss was 2.55 eV (89%), with every sign right. Most of that miss is from two shifts in SiO₂ between forms of opposite charge, which it made about 2.5 times too large.", "known_error": "In our tests in r²SCAN, a cell about twice as large moved 35 shifts at 16 charged defects by a mean 0.02 eV (1.5% of their mean size) and at most 0.08, and 12 shifts at 6 neutral ones by a mean 0.04 eV (6%) and at most 0.15, at a deep defect in silicon. A cutoff of 600 eV with harder PAW files for the light elements moved 20 shifts by a mean 0.01 eV (0.7%). Like atoms' core levels in the perfect cells differ by up to 0.04 eV, and mostly by under 0.01, so a shift of under 0.1 eV means little. Searching 61 defects again, with three times the random moves, found a lower state at 7 of their 183 stable charges (4%).", "notes": ["In our test on one pair of gas molecules, the frozen core of this PAW file for B made the B 1s shift 7% larger than all-electron ΔSCF's in PySCF."], "lines": [{"line": "B 1s", "atom": "B1", "which": "the defect's own B", "neighbours_in_r²SCAN": "3 N at 1.53 Å", "Bader_charge_in_r²SCAN_e": 2.17, "against": "the line of B_Al(0) in the same crystal", "shift_eV": {"r²SCAN": 0.71, "HSE06": 0.75, "PBEsol": 0.59}, "agreement_between_methods": "The three methods agree on the sign. They span 0.16 eV, or 23% of their mean size.", "parts_in_r²SCAN_eV": {"initial_state": 0.49, "screening": 0.22}, "alignment_and_images_included_in_r²SCAN_eV": 0.4, "reference_sites_in_r²SCAN": [{"neighbours": "4 N at 1.66 to 1.68 Å", "Bader_charge_e": 2.13}]}, {"line": "O 1s", "atom": "O2", "which": "the defect's own O", "neighbours_in_r²SCAN": "3 Al at 1.83 to 1.84 Å", "Bader_charge_in_r²SCAN_e": -1.69, "against": "the line of O_N(+1) in the same crystal", "shift_eV": {"r²SCAN": -1.22, "HSE06": -1.23, "PBEsol": -1.15}, "agreement_between_methods": "The three methods agree on the sign. They span 0.08 eV, or 7% of their mean size.", "parts_in_r²SCAN_eV": {"initial_state": -1.4, "screening": 0.18}, "alignment_and_images_included_in_r²SCAN_eV": -0.07, "reference_sites_in_r²SCAN": [{"neighbours": "4 Al at 1.95 to 1.98 Å", "Bader_charge_e": -1.74}]}, {"line": "N 1s", "atom": "N4", "which": "the N whose bonds the defect changes most, or one of several such, which is on or near a site of its own, 1.5 Å from the nearest part of the defect", "neighbours_in_r²SCAN": "1 B at 1.53 Å and 3 Al at 1.96 to 1.98 Å", "Bader_charge_in_r²SCAN_e": -2.34, "against": "the line of N in the perfect crystal", "shift_eV": {"r²SCAN": 1.3, "HSE06": 1.31, "PBEsol": 1.25}, "agreement_between_methods": "The three methods agree on the sign. They span 0.06 eV, or 5% of their mean size.", "parts_in_r²SCAN_eV": {"initial_state": 1.35, "screening": -0.05}, "alignment_and_images_included_in_r²SCAN_eV": 0.34, "reference_sites_in_r²SCAN": [{"neighbours": "4 Al at 1.89 to 1.90 Å", "Bader_charge_e": -2.4}]}], "structure_in_r²SCAN": {"shape": "One B lies 0.51 Å from a 4-fold site of Al, with 3 N at 1.53 Å. One O lies on a 4-fold site of N, with 3 Al at 1.83 to 1.84 Å. Those two atoms are 2.68 Å apart.", "largest_force_eV_per_Å": 0.02, "triplet_above_the_closed_shell_at_this_structure_and_k_point_eV": 5.14, "nearest_and_most_shifted_atoms": {"columns": "atom, x, y and z (Å from the defect's middle), Bader charge (e), and initial-state shift (eV; Al 2p, B 1s, N 1s and O 1s) from its own site in the perfect crystal, or for one of the defect's own atoms from its reference", "rows": ["B1 -1.098 -0.635 0.438 +2.17 +0.49", "O2 1.098 0.635 -0.438 -1.69 -1.40", "N3 -0.759 -0.438 1.917 -2.35 +1.27", "N4 -2.079 0.333 -0.231 -2.34 +1.35", "N5 -0.755 -1.970 -0.230 -2.34 +1.34", "Al6 2.472 -0.376 0.227 +2.42 +0.68", "Al7 0.911 2.332 0.227 +2.42 +0.66", "Al8 0.909 0.525 -2.269 +2.42 +0.65", "Al9 -3.808 -0.434 0.269 +2.40 +0.60", "Al10 -2.284 -3.089 0.268 +2.40 +0.62", "Al11 -0.701 -2.213 2.714 +2.40 +0.56", "Al12 -2.268 0.500 2.713 +2.40 +0.56", "N13 2.451 3.219 -0.349 -2.39 +0.33", "N14 4.013 0.518 -0.347 -2.39 +0.34", "N15 2.444 -0.387 -2.825 -2.39 +0.37", "N16 0.883 2.310 -2.826 -2.39 +0.37", "Al17 0.847 -3.015 0.275 +2.40 +0.73", "Al18 -2.183 2.245 0.272 +2.40 +0.74", "Al19 0.832 0.481 2.660 +2.40 +0.82"]}, "references": {"B_Al(0)": "One B lies on a 4-fold site of Al, with 4 N at 1.66 to 1.68 Å.", "O_N(+1)": "One O lies on a 4-fold site of N, with 4 Al at 1.95 to 1.98 Å."}, "primitive_cell_Å": ["3.1071 0.0000 0.0000", "-1.5536 2.6908 0.0000", "0.0000 0.0000 4.9789"], "supercell_matrix": [[-4, 0, 0], [1, -2, 2], [2, 5, 0]], "nearest_image_Å": 12.4}, "run_times": ["r²SCAN relaxation in VASP, with core levels and a triplet's single point, 3 runs (160 atoms): 463 to 589 s each on 16 vCPUs (AMD EPYC).", "r²SCAN relaxation of the perfect cell in VASP, with core levels (160 atoms): 205 s on 16 vCPUs (AMD EPYC).", "r²SCAN single point in VASP, and its Bader charges in critic2, 4 runs (160 atoms): 224 to 316 s each on 16 vCPUs (AMD EPYC, Intel Xeon).", "r²SCAN single points without a core hole and with each, in VASP, from a semilocal warm-up, 4 runs (160 atoms): 313 to 695 s each on 16 vCPUs (AMD EPYC, Intel Xeon).", "HSE06 single point without a core hole, in VASP, from a semilocal warm-up, 4 runs (160 atoms): 359 to 659 s each on 16 vCPUs (AMD EPYC, Intel Xeon).", "HSE06 single point with a core hole, in VASP, from a semilocal warm-up, 6 runs (160 atoms): 400 to 641 s each on 16 vCPUs (AMD EPYC, Intel Xeon).", "PBEsol single points without a core hole and with each, in VASP, from a semilocal warm-up, 4 runs (160 atoms): 100 to 371 s each on 16 vCPUs (AMD EPYC, Intel Xeon).", "PBEsol single point without a core hole, in VASP, from a semilocal warm-up (160 atoms): 59 s on 16 vCPUs (Intel Xeon)."]}